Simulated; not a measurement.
{"formula": "TlMnF4", "space_group": "C2/c", "property": "lattice thermal conductivity", "of": {"temperature_K": 600}, "method": {"name": "the phonons' Boltzmann equation with three-phonon, four-phonon and isotope scattering but none by spins, and wave-like tunnelling between branches, on forces from r²SCAN+U", "program": "The DFT code, phono3py 4.13 and FourPhonon 1.3, with our own scripts for the force constants", "known_error": "In our tests near 300 K, some in PBEsol, crystals that were too anharmonic for this method or had imaginary modes came out at 0.3 to 4 times the measured value."}, "notes": ["The crystal is taken as perfectly ordered, and any mixing of its elements on one kind of site, as in a solid solution, would usually lower the conductivity, and greatly if their masses differ widely.", "The forces are those of the ferromagnetic state that was calculated, at 0 K. Heat that the spins carry is left out, and so is their scattering of phonons. That scattering would lower the lattice's part, above all where the spins are disordered. In our test at 300 K, MnF₂, MnO and MnTe, and NiO and Fe₂O₃ with a U, came out at 0.7 to 1.4 times their measured conductivities, but Cr₂O₃ at 3.4 times.", "Wavevectors q are in the reciprocal axes of the conventional cell.", "The vibrations are calculated without spin–orbit coupling, which can shift them with such heavy atoms.", "The remaining notes are on the crystal's structure and ground state.", "In our tests on five chlorides and bromides, the gap in r²SCAN with a U was up to 1.5 eV too narrow. We have tested no fluoride, whose gap may be several eV too narrow.", "r²SCAN+U can choose the wrong magnetic order, or give one to a crystal that really has none."], "caution": "Some of these results are doubtful; see the notes after them.", "values": {"conductivity_W_per_m_K": null}, "structure": {"cell": {"a": 13.368, "b": 5.402, "c": 5.414, "beta": 111.93}, "sites": [["Tl", "4e", 0, 0.229, 0.25], ["Mn", "4c", 0.25, 0.25, 0], ["F", "8f", 0.1098, 0.3537, 0.9089], ["F", "8f", 0.2082, 0.0686, 0.6826]], "relaxed_in": "r²SCAN+U (U = 1.7 eV on Mn)", "starting_structure": "a calculated one from the Materials Project"}, "ground_state": {"method": "r²SCAN+U", "program": "dft", "energy_above_hull_meV_per_atom": 0, "magnetic_order": "ferromagnetic", "kind_of_order_is_decided_in_this_method": false}, "notes_on_the_results": {"notes": ["The conductivity isn't settled, since at 600 K the calculated widths of its phonons are on average 18.9% of their frequencies, counting none as over 100%, and we trust this perturbation theory only up to 8%. Without four-phonon scattering, whose calculated rates are unsure once they are so high, the mean width would be 10.4%. The fitted force constants give no imaginary phonon.", "The solution itself came to 0.64 W/(m K), as a mean over directions. That and the figures below may be far off, and count as no values. In our tests, crystals that were too anharmonic mostly came out at 0.4 to 0.9 times their measured conductivities, but CuI at 4 times. The force constants were fitted to the forces in 118 randomly displaced supercells, with Born charges found by perturbation theory with PBEsol+U, on the crystal as relaxed in that, with a U of 3.9 eV on Mn.", "By direction, the solution came to 0.56 W/(m K) along a, 0.66 along b and 0.71 along c, and its principal values are 0.54, 0.66 and 0.71. The lowest lies 1° from the normal to b and c.", "The heat capacity is 2.63 MJ/(m³ K). In displacements as large as classical thermal motion's, the cubic forces are 28% of the harmonic ones. The strongest bonds set that figure, which says little of a loosely held atom. Over all the modes, most of which carry little heat, the phonons' widths are on average 18.9% of their frequencies, and would be 10.4% without four-phonon scattering. Four-phonon collisions make 45% of the scattering of those that carry the heat.", "Half of the heat is carried by phonons below 89 cm⁻¹, and nine tenths below 558, in a spectrum that reaches 658 and whose widest gap runs from 321 to 381. Half is carried by free paths of over 0.39 nm, in modes that hold 9.1% of the heat capacity. Half is carried by phonons that are faster than 1.4 km/s, and half by those that live longer than 0.28 ps. These medians follow whichever modes still carry the heat, so more scattering can raise them.", "By frequency, in steps of 100 cm⁻¹ from zero, the shares of the heat are 53, 14, 13, 2, 2, 10 and 6%. By branch, counted from the lowest at each wavevector, the first 6 carry 17, 11, 6, 5, 3 and 2%, and the other 30 together 56%.", "These are the 8 modes with the largest shares of the heat on this mesh of 810 wavevectors, each with its number of equivalent wavevectors, its frequency, speed and lifetime, and their joint share: branch 1 at q = (1/5, 0, 0), ×2, 7 cm⁻¹, 2.1 km/s, 10 ps, 1.6%; branch 3 at q = (1/5, 0, 0), ×2, 19 cm⁻¹, 3.4 km/s, 3.3 ps, 1.4%; branch 2 at q = (1/5, 0, −1/9), ×2, 17 cm⁻¹, 2.1 km/s, 6.1 ps, 1.4%; branch 1 at q = (1/5, 1/9, 0), ×4, 15 cm⁻¹, 1.6 km/s, 6.4 ps, 1.3%; branch 1 at q = (1/5, 1/9, −1/9), ×4, 13 cm⁻¹, 1.8 km/s, 3.9 ps, 1.1%; branch 1 at q = (1/5, 0, −1/9), ×2, 8 cm⁻¹, 1.7 km/s, 6.6 ps, 1.0%; branch 2 at q = (0, 0, 1/9), ×2, 17 cm⁻¹, 2.1 km/s, 4.4 ps, 0.9%; branch 2 at q = (1/5, 0, 0), ×2, 9 cm⁻¹, 1.6 km/s, 9.4 ps, 0.9%. The modes nearest Γ also stand for the longer waves that the mesh misses, so their shares, and those of the lowest frequencies, depend on the mesh. The four-phonon rates are sampled at random, so the lifetime and share of a mode that is scattered mostly that way can be far off.", "It would be 36% higher without four-phonon scattering, the same with one isotope of each element, and the same by relaxation times, which treat every collision as resisting the flow. Tunnelling between modes gives 65% of it, or 0.41 W/(m K), which is left out of the shares of the heat above. Our own correction for the longest sound waves, which phono3py's mesh samples poorly, gives 2% of the conductivity. In grains of 100 nm, whose walls scatter every phonon, it is 0.63 W/(m K), or 98% as much. That includes 0.41 W/(m K) of tunnelling, which was calculated again with the walls' scattering added to the modes' widths. Of the heat in those grains, tunnelling aside, half is carried below 93 cm⁻¹ and nine tenths below 559, and the lowest three branches carry 33%. With tunnelling, the conductivity within such a grain is 0.55 W/(m K) along a, 0.66 along b and 0.70 along c. Tunnelling isn't calculated again for the mean values without four-phonon scattering and with one isotope of each element, but is held at 0.41 W/(m K).", "By the fitted force constants, the lowest optical mode at Γ is 29 cm⁻¹, moving the atoms mostly along a, with 99% of its kinetic energy on Tl; and the lowest mode of the waves that double the cell, at q = (1/2, 1/2, 1/2), is 19 cm⁻¹, with 96% of its kinetic energy on Tl. Under 40 cm⁻¹ the fit can be off by tens of cm⁻¹, and can hide a weak instability. A mode can be low because its atoms are heavy, so these shares needn't show which atom is held most loosely.", "At 600 K its phonons are strongly damped. Heat then also shifts their frequencies, which is left out, and can change the value by a third or more.", "A separate calculation of its harmonic spectrum, by frozen waves, found no imaginary mode at its own wavevectors.", "The remaining notes are on the crystal's structure and ground state.", "The magnetic order is undecided, since the lowest states are too close to rank with confidence.", "The gap depends on the order: in r²SCAN+U and on the same k-points, another state, with opposed spins and no net moment, has a gap that is 0.13 eV wider."]}, "run_times": {"this_property": ["Drawing of randomly displaced supercells: 2 s on 4 vCPUs (AMD EPYC).", "r²SCAN+U single point, 122 runs (spin-polarised): from 12 s (36 atoms, 9 k-points) to 76 s (60 atoms, 24 k-points) on 16 vCPUs (AMD EPYC), summing to 57 min.", "PBEsol+U single point, 4 runs (12 atoms, spin-polarised): from 4 s (32 k-points, light settings) to 20 s (60 k-points) on 4 vCPUs, summing to 46 s.", "PBEsol+U search for the lowest filling of the orbitals, 2 runs (12 atoms, 16 k-points, spin-polarised, light settings): 4 to 5 s each on 4 vCPUs (Intel Xeon).", "PBEsol+U relaxation, 2 runs (12 atoms, spin-polarised): 10 s (60 k-points, 8 steps) and 11 s (243 k-points, 2 steps) on 16 vCPUs (Intel Xeon).", "PBEsol+U single point with band energies (12 atoms, 243 k-points, bands at 118 k-points, spin-polarised): 34 s on 4 vCPUs (Intel Xeon 6975P-C).", "PBEsol+U single point with band energies, 2 runs (12 atoms, 243 k-points, spin-polarised): 12 s (bands at 34 k-points) and 18 s (bands at 51 k-points) on 16 vCPUs.", "PBEsol+U DFPT permittivity and Born charges with their ground state (12 atoms, 100 k-points, further k-points of its own for the field's response, spin-polarised): 33 s on 16 vCPUs (AMD EPYC).", "phono3py and FourPhonon, phonon Boltzmann transport with three-phonon scattering and randomly sampled four-phonon processes, after a fit of force constants to given forces (12 atoms, 810 three-phonon q-points): 6.1 min on 16 vCPUs (AMD EPYC).", "Together these used 17 vCPU-hours."]}}